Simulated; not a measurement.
{"formula": "MgSc6Te8", "space_group": "Fm-3m", "property": "relaxed structure and formation energy", "method": {"name": "r²SCAN+rVV10", "program": "dft"}, "notes": ["A learned potential took the relaxation's first steps, and DFT finished it. No distortion of lower symmetry was looked for, except any that an order of spins or orbitals brings, so the crystal may be unstable against one.", "The values with spin–orbit coupling rest on a further run, with no atom moved. All the others leave it out.", "The hull is built from a list of measured and predicted phases of these elements, in the same method. Most of those were relaxed by a learned potential and then loosely by DFT, which in a few left the potential's cell as it was.", "In our tests the cohesive energies of 22 transition metals missed by 0.4 eV per atom on average, and a compound carries its elements' errors in proportion.", "The states at the Fermi level are averaged over about 0.1 eV.", "A label such as Te1 counts that element's sites, in the structure's order.", "The formation energy is relative to hcp Mg, hcp Sc (ferromagnetic in r²SCAN+rVV10, unlike the real metal; the moments lower that metal by about 40 meV per Sc atom) and trigonal Te.", "Our list of phases has no other structure of this formula, so none was compared."], "structure": {"cell": {"a": 11.692}, "sites": [["Mg", "4a", 0, 0, 0], ["Sc", "24d", 0, 0.25, 0.25], ["Te", "8c", 0.25, 0.25, 0.25], ["Te", "24e", 0.2521, 0, 0]], "relaxed_in": "r²SCAN+rVV10", "before_relaxation": {"source": "a calculated one from the Alexandria database", "space_group": "Fm-3m", "cell": {"a": 11.757}, "sites": [["Mg", "4a", 0, 0, 0], ["Sc", "24d", 0, 0.25, 0.25], ["Te", "8c", 0.25, 0.25, 0.25], ["Te", "24e", 0.2523, 0, 0]]}}, "values": {"formation_energy_eV_per_atom": -1.315, "energy_above_hull_meV_per_atom": 65, "cohesive_energy_eV_per_atom": 4.46, "band_gap_eV": 0.0, "states_at_fermi_level_per_eV_per_atom": 0.41, "unenhanced_sommerfeld_coefficient_mJ_per_K2_per_mol_of_atoms": 0.96, "density_g_per_cm3": 5.46, "volume_Å3_per_atom": 26.64, "magnetic_order": "none", "formation_energy_with_spin_orbit_eV_per_atom": -1.306, "band_gap_with_spin_orbit_eV": 0.0, "states_at_fermi_level_with_spin_orbit_per_eV_per_atom": 0.41, "dimensions_of_bonding": 3, "is_polar": false, "nearest_neighbours_Å": {"Sc–Te": 2.92, "Mg–Te": 2.95}, "neighbours": {"Mg": "6 Te at 2.95 Å [MgTe₆ octahedron]", "Sc": "6 Te at 2.92 Å [ScTe₆ octahedron]", "Te1": "6 Sc at 2.92 Å", "Te2": "4 Sc at 2.92 Å and 1 Mg at 2.95 Å"}, "lowest_mixture_of_other_formulas": [{"formula": "Sc5Te6", "space_group": "P-3m1", "share_of_atoms": 0.88, "formation_energy_eV_per_atom": -1.443, "structure_is_by_analogy": true}, {"formula": "MgTe", "space_group": "P6_3mc", "share_of_atoms": 0.107, "formation_energy_eV_per_atom": -1.029, "structure_is_from": "the Materials Project"}, {"formula": "Mg", "share_of_atoms": 0.013}], "energy_above_that_mixture_meV_per_atom": 65}, "notes_on_the_results": {"notes": ["Through its 6 Te, Mg shares edges with 12 Sc. Through its 6 Te, Sc shares edges with 2 Mg and 8 Sc, and corners with 6 Sc (Sc–Te–Sc 179 to 180°).", "No lower state came from starting with parallel or opposed spins. The first, coarse run had moments, which died in the relaxation."], "on_the_method": {"known_error": "On compounds with a large volume per atom in our tests, it missed measured formation enthalpies by 0.06 eV per atom and volumes by 1.7% on average. Its competing phases and elements may have used any of our builds. Put on one zero, their energies agreed within 0.13 meV per atom in nine of ten, but about one magnetic run in fifty ended in another state."}}, "run_times": {"relaxation_and_ground_state": ["The learned potential PET-MAD, first guess at the structure, which DFT may not use (15 atoms): 18 s on 4 vCPUs (Intel Xeon).", "r²SCAN+rVV10 single point, 4 runs (15 atoms): from 7 s (5×5×5 k-mesh, light settings) to 27 s (3×3×3 k-mesh, spin-polarised) on 4 vCPUs (Intel Xeon), summing to 56 s.", "r²SCAN+rVV10 single point, 8 runs (spin-polarised, light settings): from 5 s (15 atoms, 5×5×5 k-mesh) to 45 s (30 atoms, 54 k-points) on 16 vCPUs (Intel Xeon), summing to 2.3 min.", "r²SCAN+rVV10 relaxation, 2 runs (15 atoms, 5×5×5 k-mesh, spin-polarised, 5 steps): 11 to 15 s each on 16 vCPUs (Intel Xeon).", "r²SCAN+rVV10 single point with band energies (15 atoms, 5×5×5 k-mesh, bands at 29 k-points): 10 s on 16 vCPUs (Intel Xeon).", "r²SCAN+rVV10 single point with density of states (15 atoms, 4×4×4 k-mesh, 8×8×8 k-mesh for the density of states): 10 s on 16 vCPUs (Intel Xeon).", "r²SCAN+rVV10+SOC single point with density of states (15 atoms, 4×4×4 k-mesh, 8×8×8 k-mesh for the density of states): 23 s on 16 vCPUs (Intel Xeon).", "Together these used 61 vCPU-minutes."]}}